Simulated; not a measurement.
{"formula": "U2Ti", "space_group": "P6/mmm", "property": "phonon-limited electrical resistivity", "method": {"name": "An attempt at harmonic phonons and their coupling to the electrons by linear response in r²SCAN, without spin–orbit coupling", "program": "dft", "known_error": "In our tests, several metals that have been made had an imaginary phonon in PBEsol, and of the 48 that didn't, three had one in r²SCAN. None of those had U or a heavier element."}, "notes": ["The remaining notes are on the crystal's structure and ground state.", "DFT can miss strong correlation in the 5f bands of uranium, so the real states at the Fermi level may be quite different."], "caution": "The crystal's structure or ground state is in some doubt; see the notes after the results.", "values": {"resistivity_300K_microohm_cm": null}, "structure": {"cell": {"a": 4.749, "c": 2.784}, "sites": [["U", "2c", "1/3", "2/3", 0], ["Ti", "1b", 0, 0, 0.5]], "relaxed_in": "r²SCAN", "starting_structure": "a measured one from the Crystallography Open Database"}, "ground_state": {"method": "r²SCAN", "program": "dft", "energy_above_hull_meV_per_atom": 0, "magnetic_order": "none"}, "notes_on_the_results": {"notes": ["No value is given. In r²SCAN it has an imaginary harmonic phonon, of 7.4i meV at q = (0, 0, 0.5) in the reciprocal axes of the cell that is given. The crystal may distort, or be held by its atoms' own motion, or the functional may be wrong. In that phonon, U has 100% of the atoms' mean square displacement. That displacement is 100% along c. Of the mean square motion between U and its nearest neighbours (U), 40% is along the bonds and the rest across them. r²SCAN treats the f electrons of U as ordinary band electrons, which is wrong where they are nearly localised. Spin–orbit coupling is left out, which may matter with U.", "The remaining notes are on the crystal's structure and ground state.", "Its volume ends 5% smaller than in the measured structure from which it began, which is beyond the usual error."]}, "run_times": {"this_property": ["r²SCAN single point (3 atoms, 200 k-points): 4 s on 4 vCPUs (AMD EPYC).", "r²SCAN relaxation (3 atoms, 832 k-points, 4 steps): 20 s on 4 vCPUs (Intel Xeon).", "r²SCAN relaxation (3 atoms, 4,704 k-points, 4 steps): 24 s on 16 vCPUs (AMD EPYC).", "r²SCAN DFPT electron–phonon coupling with its ground state, Boltzmann resistivity and Eliashberg equations, stopped early after an imaginary phonon (3 atoms, 972 k-points, 36-point q-mesh): 2.0 min on 16 vCPUs (Intel Xeon).", "Together these used 40 vCPU-minutes."]}}